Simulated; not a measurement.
{"formula": "ZnFeSi2O6", "space_group": "C2/c", "property": "magnetic ground state among collinear orders", "method": {"name": "r²SCAN+U (U = 2.5 eV on Fe)", "program": "dft", "known_error": "On oxides and halides with a U in our tests, it told rightly whether a magnet has a net moment or is an antiferromagnet in 158 of 184, missed measured ordered moments by 0.3 μB on average, and gave an order to 10 of 11 that really have none. Its competing phases and elements may have used one too. Put on one zero, their energies agreed within 0.13 meV per atom in nine of ten, but about one magnetic run in fifty ended in another state."}, "notes": ["The moments are spins alone, and a site's is that within a sphere whose radius is about 0.4 of its atom's shortest bond.", "A label such as O2 counts that element's sites, in the structure's order.", "In our tests on oxides, the gap in r²SCAN with a U missed measured ones by 0.5 eV on average, and was about as often too wide as too narrow."], "caution": "Some of these results are doubtful; see the notes after them.", "structure": {"cell": {"a": 9.813, "b": 9.372, "c": 5.294, "beta": 111.43}, "sites": [["Zn", "4e", 0, 0.236, 0.25], ["Fe", "4e", 0, 0.8976, 0.25], ["Si", "8f", 0.196, 0.416, 0.7282], ["O", "8f", 0.1196, 0.2644, 0.6213], ["O", "8f", 0.1249, 0.0876, 0.1497], ["O", "8f", 0.1453, 0.4734, 0.9716]], "relaxed_in": "r²SCAN+U (U = 2.5 eV on Fe)", "starting_structure": "a calculated one from the Materials Project"}, "values": {"magnetic_order": "antiferromagnetic", "kind_of_order_is_decided_in_this_method": true, "net_moment_μB_per_formula_unit": 0.0, "site_moments_μB": {"Fe": [3.43, -3.43], "O2": [0.05, -0.05]}, "list_of_orders": [{"order": "the ground state's order (spins opposed in none of the Fe–Fe pairs at 3.27 Å, all at 5.41 Å and all at 6.78 Å)", "energy_meV_per_magnetic_atom": -1.1}, {"order": "spins opposed in none of the Fe–Fe pairs at 3.27 Å, half at 5.41 Å and half at 6.78 Å", "energy_meV_per_magnetic_atom": -0.5}, {"order": "parallel spins", "energy_meV_per_magnetic_atom": 0}, {"order": "spins opposed in half of the Fe–Fe pairs at 3.27 Å, all at 5.41 Å and half at 6.78 Å", "energy_meV_per_magnetic_atom": 0.0}, {"order": "spins opposed in all of the Fe–Fe pairs at 3.27 Å, all at 5.41 Å and none at 6.78 Å", "energy_meV_per_magnetic_atom": 1.2}]}, "ground_state": {"method": "r²SCAN+U", "program": "dft", "energy_above_hull_meV_per_atom": 13}, "notes_on_the_results": {"notes": ["By their coarse meshes of k-points, the list's energies can be several meV off.", "Spins are parallel out to 5.29 Å, and opposed in all of the Fe–Fe pairs at 5.41 Å and in all at 6.78 Å. The spins form alternating (100) layers, 4.6 Å apart.", "This is the lowest state found from 11 collinear starts. The list's distances and energies, per Fe, are from rougher runs with fewer k-points, on the structure relaxed from parallel spins. With the full k-points, and relaxed only where that promised a gain, this state lies 1.1 meV per Fe below parallel spins. Relaxing this order promised next to no gain, so its structure is the one to which the parallel start relaxed. The list leaves out further states, from +0.3 up.", "The electrons with a U may settle in several states, and this is the lowest that a search found in this cell. A run that starts from free atoms' orbitals, with high parallel spins, ends instead in another insulating state. That lies 7 meV per atom above the lowest state that a search of the orbitals finds, with both on a starting guess that a learned potential had relaxed and DFT hadn't."]}}